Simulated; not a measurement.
{"formula": "La3In2Al", "space_group": "P-3m1", "property": "plasma frequency and Fermi velocity", "method": {"name": "r²SCAN", "program": "The DFT code and BoltzTraP2 26.3.1", "known_error": "In our tests on 28 metals, its plasma frequencies missed the measured ones by 13% in the median and were mostly too high, most of all in the magnets Fe and FeSn, at 1.7 and 2.6 times the measured."}, "notes": ["BoltzTraP2 interpolated the bands from 204 irreducible k-points. The sums over the Fermi surface are at 300 K, without spin–orbit coupling. The plasma frequency is Drude's, unscreened. All electrons are taken to have one mean free path λ, which isn't calculated. Correlations that make electrons heavier are left out."], "structure": {"cell": {"a": 5.534, "c": 13.56}, "sites": [["La", "2c", 0, 0, 0.2456], ["La", "2d", "1/3", "2/3", 0.0832], ["La", "2d", "1/3", "2/3", 0.588], ["In", "1a", 0, 0, 0], ["In", "1b", 0, 0, 0.5], ["In", "2d", "1/3", "2/3", 0.3344], ["Al", "2d", "1/3", "2/3", 0.8348]], "relaxed_in": "r²SCAN", "starting_structure": "a calculated one from the Alexandria database"}, "values": {"plasma_frequency_eV": 2.95, "rms_fermi_velocity_1e5_m_per_s": 5.41, "resistivity_times_mean_free_path_1e-16_ohm_m2": 36.4, "lowest_plasma_frequency_eV": 2.6, "highest_plasma_frequency_eV": 3.11, "resistivity_times_mean_free_path_along_best_axis_1e-16_ohm_m2": 31.6, "resistivity_times_mean_free_path_along_worst_axis_1e-16_ohm_m2": 52.0}, "ground_state": {"method": "r²SCAN", "program": "dft", "energy_above_hull_meV_per_atom": 50, "magnetic_order": "none"}, "notes_on_the_results": {"notes": ["The plasma frequency is 3.11 eV in the ab plane and 2.60 along c, with a root mean square of 2.95. On their own k-mesh, these sums have 0.34 states per eV and atom at the Fermi level.", "The resistivity times λ is 31.6 × 10⁻¹⁶ Ω m² in the ab plane and 52.0 along c, with a harmonic mean of 36.4."]}, "run_times": {"this_property": ["r²SCAN single point with band energies, 5 runs (12 atoms, 144 k-points): from 8 s (bands at 31 k-points) to 46 s (bands at 320 k-points) on 16 vCPUs (AMD EPYC), summing to 2.3 min.", "BoltzTraP2, band interpolation and Boltzmann transport, 3 runs (12 atoms, 9 bands): from 4 s (31 irreducible k-points) to 6 s (204 irreducible k-points) on 4 vCPUs (AMD EPYC), summing to 16 s.", "Together these used 38 vCPU-minutes."]}}